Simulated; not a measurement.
{"formula": "LiBa4Ga5Se12", "space_group": "P-42_1c", "property": "relaxed structure and ground state", "method": {"name": "PBEsol", "program": "VASP 6.6.1", "in_general": "The crystal is relaxed with density functional theory in VASP, a plane-wave PAW code, using PBEsol, a GGA functional, with spin. DFT starts from a learned potential's guess (PET-MAD or PET-OMat) where that lies near the starting structure, and from the starting structure too where the guess goes far. A few collinear magnetic orders are tried wherever a moment survives, and the relaxation keeps the starting symmetry unless such an order lowers it. All this is at 0 K, for perfectly ordered crystals, without zero-point energy, spin–orbit coupling, a Hubbard U or long-range dispersion forces. VASP gives the energies, forces and stresses, and our own optimiser moves the atoms and the cell, with the stress corrected for the finite cutoff."}, "values": {"volume_Å3_per_atom": 27.09, "density_g_per_cm3": 5.16, "formation_energy_eV_per_atom": -1.217, "band_gap_eV": 1.84, "least_direct_gap_eV": 1.84, "magnetic_order": "none"}, "structure": {"cell": {"a": 13.57, "c": 6.473}, "sites": [["Li", "2a", 0, 0, 0], ["Ba", "8e", 0.0196, 0.3072, 0.0491], ["Ga", "2b", 0, 0, 0.5], ["Ga", "8e", 0.143, 0.7555, 0.5495], ["Se", "8e", 0.0126, 0.6406, 0.5483], ["Se", "8e", 0.0972, 0.9035, 0.7372], ["Se", "8e", 0.1942, 0.7949, 0.2017]], "relaxed_in": "PBEsol", "starting_structure": "a measured one from the Crystallography Open Database", "before_relaxation": {"space_group": "P-42_1c", "cell": {"a": 13.591, "c": 6.515}, "sites": [["Li", "2a", 0, 0, 0], ["Ba", "8e", 0.0224, 0.2997, 0.0478], ["Ga", "2b", 0, 0, 0.5], ["Ga", "8e", 0.1416, 0.7566, 0.553], ["Se", "8e", 0.0123, 0.6405, 0.5455], ["Se", "8e", 0.0896, 0.9, 0.7392], ["Se", "8e", 0.196, 0.7919, 0.2097]]}}, "measured": ["Measured at 93 K: a = 13.591 Å and c = 6.515 Å (Yin et al., Dalton Transactions, 2012; COD 7018053). The relaxed volume is 0.9% smaller. In the measured cell, the relaxed fractional coordinates put every atom within 0.12 Å of its measured place."], "notes_on_the_results": {"notes": ["Relaxed LiBa₄Ga₅Se₁₂: space group P-42_1c, 44 atoms in the primitive cell, 27.09 Å³ per atom, 5.16 g/cm³", "Neighbours: Li has 4 Se at 2.52 Å [LiSe₄ tetrahedron, angles 95 to 117°]. Ba has 9 Se (7 at 3.24 to 3.36 and 2 at 3.84 to 4.21 Å), 3 Ga (1 at 3.79 and 2 at 4.01 Å) and 1 Li at 4.19 Å [1 more Se at 4.82 Å]. Ga1 and Ga2 have 4 Se at 2.36 to 2.43 Å [GaSe₄ tetrahedron, angles 101 to 114°]. Se1 has 1 Ga at 2.36 Å and 4 Ba at 3.24 to 3.35 Å. Se2 has 2 Ga at 2.41 and 2.43 Å, 1 Li at 2.52 Å and 2 Ba at 3.34 and 3.84 Å. Se3 has 2 Ga at 2.42 and 2.43 Å (107° apart) and 3 Ba (2 at 3.36 and 1 at 4.21 Å). The shortest Li–Ga distance is 3.24 Å and Ga–Ga 3.86 Å.", "Formation energy: −1.217 eV per atom, from bcc Li (space group Im-3m), bcc Ba (space group Im-3m), α-Ga (space group Cmce) and trigonal Se (space group P3_121).", "Magnetism: no moments survive from a start with parallel spins.", "Band gap (PBEsol): 1.84 eV, direct, at Γ."]}, "run_times": {"this_calculation": ["The learned potential PET-MAD, first guess at the structure, which DFT may not use (44 atoms): 14 s on 4 vCPUs (Intel Xeon).", "VASP, PBEsol single point, 2 runs (44 atoms): 3.6 min (4 k-points, spin-polarised, light settings) and 5.2 min (24 k-points) on 32 vCPUs (AMD EPYC).", "The learned potential PET-OMat, finite-difference Hessian to precondition DFT's relaxation (44 atoms): 13 s on 4 vCPUs (AMD EPYC).", "VASP, PBEsol relaxation (44 atoms, 4 k-points, 3 steps): 6.3 min on 32 vCPUs (AMD EPYC).", "VASP, PBEsol single point with band energies (44 atoms, 8 k-points, bands at 51 k-points): 19 min on 32 vCPUs (AMD EPYC).", "Together these used 19 vCPU-hours."]}}